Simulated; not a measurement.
{"material": "Al₃Sc(111) on Ta-ended Ta₂AlC(0001) (211 MAX structure)", "family": "metal films on conducting carbides and nitrides", "design": {"metal": "Al3Sc(111)", "substrate": "Ta2AlC(0001):Ta"}, "interface": "Al₃Sc(111) on Ta-ended Ta₂AlC(0001) (211 MAX structure)", "metal_structure": "L1₂", "model": "A clean film on a clean face, at 0 K. It is strained to a common cell with at least six of its atoms to a layer, and never to a smaller one or a multiple of that, even where the two lattices match, so it usually meets the face at many different sites. The work of adhesion is the work to part them, or twice the metal's surface energy if that is less. The contact angle follows from it by the Young–Dupré equation.", "method": "r²SCAN+rVV10 with PAW at 450 eV, in the DFT code. The learned potential PET-MAD searched for the face's reconstruction and the film's placing, and DFT relaxed the lowest that it found, with the ceramic's lower half held and the film's outer layers rigid. There is no dipole correction. Each material's crystal and surface energy, and an insulator's band edges, were calculated once beforehand, and aren't among this design's timed runs.", "check_against_measurements": {"summary": "The work of adhesion was compared with published wetting, mostly read at second hand (Samsonov 1980, Xiao 1996, Nicholas 1998, Frage 2002, and others). Nearly all is of liquid drops, whose works were divided by 0.78, the median ratio of the liquids' measured tensions to the calculated surface energies. Only six pairs on these crystals were scored, too few for a verdict. Changes between Ag, Cu, Co and Ni on TiN were 0.89 J/m² off, against 1.68 for predicting none. The one change of substrate was 2.7 J/m² off, against a single doubtful angle for Co on ZrN, so the least change is supported only for a change of metal. On TiN and TiC, Ag, Cu, Co and Sn came out 0.5 to 1.2 J/m² too high. Pairs that reacted in the laboratory or were disputed were left out, though some are allowed here, such as Co on TiC. The angle was not scored, and the height is unchecked. Those six are all on the rock salt structure. Two that were found later, Cu on Mo₂C and Ag on Ti₂SnC, were missed by 0.1 and 0.2 J/m². The second was calculated to wet fully, so its value is just twice silver's surface energy. The other structures are unchecked, as are films of Sb, Bi and compounds.", "properties": {"work of adhesion": {"bar": "missed, with an error in a change of 1.30 J/m² where at most 0.45 was allowed, on 4 independent changes where 8 were needed", "least_change_taken_as_resolved": "1.5 J/m²"}}}, "known_limit": "The work to part is the strained film's, while the metal's surface energy is the unstrained one. The contact angle, the cap on the work of adhesion and any interface energy therefore mix the two, and may be biased where the strain changes the film's area by over 5%, as it does in this cell. The size of that bias wasn't calculated.", "warnings": ["This face's ending names its highest atoms, or an ionic crystal's highest cation, which needn't make up its whole outer plane.", "The film is perfectly ordered, and none of its elements is let gather at a face. Its contact angle is only formal."], "work_of_adhesion_J_per_m2": 3.0, "work_to_part_J_per_m2": 3.99, "work_to_part_before_sides_relax_J_per_m2": 4.3, "work_to_part_by_PET_MAD_J_per_m2": 3.63, "given_back_as_sides_relax_J_per_m2": {"film": 0.2, "ceramic": 0.1}, "contact_angle_degrees": 0, "metal_surface_energy_J_per_m2": 1.5, "ceramic_surface_energy_mean_of_both_faces_J_per_m2": 2.78, "first_layer_above_highest_ceramic_atom_angstrom": 2.36, "first_layer_to_nearest_ceramic_atom": {"Al–Al": {"least_angstrom": 7.14, "mean_angstrom": 7.26, "film_atoms": 12, "film_atoms_near_the_least": 11, "near_means_within_angstrom": 0.35}, "Al–Ta": {"least_angstrom": 2.68, "mean_angstrom": 2.74, "film_atoms": 12, "film_atoms_near_the_least": 12, "near_means_within_angstrom": 0.35}, "Al–C": {"least_angstrom": 3.61, "mean_angstrom": 3.82, "film_atoms": 12, "film_atoms_near_the_least": 10, "near_means_within_angstrom": 0.35}, "Sc–Al": {"least_angstrom": 7.44, "mean_angstrom": 7.47, "film_atoms": 4, "film_atoms_near_the_least": 4, "near_means_within_angstrom": 0.35}, "Sc–Ta": {"least_angstrom": 2.85, "mean_angstrom": 2.94, "film_atoms": 4, "film_atoms_near_the_least": 4, "near_means_within_angstrom": 0.35}, "Sc–C": {"least_angstrom": 3.94, "mean_angstrom": 4.01, "film_atoms": 4, "film_atoms_near_the_least": 4, "near_means_within_angstrom": 0.35}}, "in_the_top_angstrom_of_a_cell_of_the_bare_face": "1 Ta", "area_angstrom2": 106.0, "film_principal_strains": [-0.0411, -0.0411], "angle_as_laid_between_film_shortest_in_plane_bond_and_face_shortest_repeat_degrees": 13.9, "k_mesh": [3, 3, 1], "crystals": ["Ta₂AlC is indexed in P63/mmc, with a = 3.069 Å, c = 13.909 Å, as DFT relaxed it. It started from the Materials Project's entry mp-1025441, which PET-MAD relaxed first.", "Al₃Sc is indexed in Pm-3m, with a = 4.079 Å, as DFT relaxed it. It started from the Materials Project's entry mp-2121, which PET-MAD relaxed first."], "structure_relaxed_by_PET_MAD": {"cell_angstrom": [[-7.672, -7.973, 0.0], [3.069, -10.63, 0.0], [0.0, 0.0, 32.433]], "elements": ["Al", "Al", "Al", "Al", "Al", "Al", "Al", "Al", "Al", "Al", "Al", "Al", "Al", "Ta", "Ta", "Ta", "Ta", "Ta", "Ta", "Ta", "Ta", "Ta", "Ta", "Ta", "Ta", "Ta", "C", "C", "C", "C", "C", "C", "C", "C", "C", "C", "C", "C", "C", "Ta", "Ta", "Ta", "Ta", "Ta", "Ta", "Ta", "Ta", "Ta", "Ta", "Ta", "Ta", "Ta", "Al", "Al", "Al", "Al", "Al", "Al", "Al", "Al", "Al", "Al", "Al", "Al", "Al", "Ta", "Ta", "Ta", "Ta", "Ta", "Ta", "Ta", "Ta", "Ta", "Ta", "Ta", "Ta", "Ta", "C", "C", "C", "C", "C", "C", "C", "C", "C", "C", "C", "C", "C", "Ta", "Ta", "Ta", "Ta", "Ta", "Ta", "Ta", "Ta", "Ta", "Ta", "Ta", "Ta", "Ta", "Al", "Al", "Al", "Al", "Al", "Al", "Al", "Al", "Al", "Al", "Al", "Al", "Sc", "Sc", "Sc", "Sc", "Al", "Al", "Al", "Al", "Al", "Al", "Al", "Al", "Al", "Al", "Al", "Al", "Sc", "Sc", "Sc", "Sc", "Al", "Al", "Al", "Al", "Al", "Al", "Al", "Al", "Al", "Al", "Al", "Al", "Sc", "Sc", "Sc", "Sc", "Al", "Al", "Al", "Al", "Al", "Al", "Al", "Al", "Al", "Al", "Al", "Al", "Sc", "Sc", "Sc", "Sc"], "positions_angstrom": [[-3.071, -14.172, 5.5], [-4.606, -11.515, 5.5], [-6.14, -8.857, 5.5], [-1.537, -11.515, 5.5], [-3.071, -8.857, 5.5], [-4.606, -6.2, 5.5], [-0.003, -8.857, 5.5], [-1.537, -6.2, 5.5], [-3.071, -3.542, 5.5], [1.532, -6.2, 5.5], [-0.003, -3.542, 5.5], [1.532, -11.515, 5.5], [-4.606, -16.83, 5.5], [-1.54, -15.056, 7.719], [-3.074, -12.399, 7.719], [-4.609, -9.741, 7.719], [-0.006, -12.399, 7.719], [-1.54, -9.741, 7.719], [-3.074, -7.084, 7.719], [1.529, -9.741, 7.719], [-0.006, -7.084, 7.719], [-1.54, -4.426, 7.719], [-4.609, -15.056, 7.719], [-6.143, -12.399, 7.719], [-0.006, -1.768, 7.719], [-6.143, -7.084, 7.719], [-3.072, -15.944, 8.976], [-4.606, -13.286, 8.976], [-6.14, -10.629, 8.976], [-1.537, -13.286, 8.976], [-3.072, -10.629, 8.976], [-4.606, -7.971, 8.976], [-0.003, -10.629, 8.976], [-1.537, -7.971, 8.976], [-3.072, -5.314, 8.976], [1.532, -7.971, 8.976], [-0.003, -5.314, 8.976], [-1.537, -2.656, 8.976], [3.066, -10.629, 8.976], [-3.069, -14.174, 10.237], [-4.603, -11.516, 10.237], [-6.137, -8.858, 10.237], [-1.534, -11.516, 10.237], [-3.069, -8.858, 10.237], [-4.603, -6.201, 10.237], [0.0, -8.858, 10.237], [-1.534, -6.201, 10.237], [-3.069, -3.543, 10.237], [1.534, -6.201, 10.237], [0.0, -3.543, 10.237], [1.534, -11.516, 10.237], [-4.603, -16.831, 10.237], [-1.533, -15.076, 12.498], [-3.077, -12.424, 12.482], [-4.596, -9.742, 12.485], [-0.002, -12.424, 12.484], [-1.552, -9.747, 12.485], [-3.08, -7.075, 12.493], [1.532, -9.753, 12.483], [-0.032, -7.073, 12.487], [-1.552, -4.424, 12.493], [-4.608, -15.067, 12.482], [-6.156, -12.398, 12.479], [0.012, -1.77, 12.486], [-6.113, -7.092, 12.491], [-3.092, -14.196, 14.726], [-4.608, -11.53, 14.713], [-6.099, -8.859, 14.74], [-1.541, -11.55, 14.717], [-3.074, -8.837, 14.742], [-4.589, -6.216, 14.775], [-0.013, -8.852, 14.705], [-1.573, -6.171, 14.764], [-3.072, -3.539, 14.758], [1.516, -6.194, 14.71], [-0.008, -3.534, 14.732], [1.537, -11.537, 14.716], [-4.577, -16.843, 14.72], [-3.089, -15.983, 16.035], [-4.625, -13.314, 15.99], [-6.12, -10.633, 15.996], [-1.555, -13.287, 16.001], [-3.046, -10.645, 15.964], [-4.559, -7.97, 16.07], [-0.009, -10.646, 15.935], [-1.527, -7.956, 15.994], [-3.08, -5.29, 16.078], [1.522, -7.996, 15.938], [-0.022, -5.3, 16.0], [-1.548, -2.641, 16.018], [-7.652, -7.988, 15.975], [-1.616, -15.032, 17.208], [-3.119, -12.408, 17.255], [-4.542, -9.799, 17.248], [-0.03, -12.368, 17.322], [-1.498, -9.73, 17.212], [-2.985, -7.066, 17.381], [1.52, -9.793, 17.175], [0.034, -7.075, 17.24], [-1.526, -4.358, 17.315], [-4.683, -15.106, 17.247], [-6.155, -12.4, 17.24], [0.032, -1.778, 17.254], [-6.118, -7.163, 17.304], [-4.741, -11.794, 19.53], [-3.253, -17.04, 19.903], [-8.625, -15.991, 19.568], [-6.886, -21.28, 19.711], [-7.409, -11.264, 19.539], [-5.888, -16.433, 19.522], [-11.374, -15.277, 19.946], [-9.492, -20.508, 19.683], [-5.632, -9.108, 19.588], [-3.769, -14.377, 19.637], [-9.318, -13.481, 19.74], [-7.755, -18.473, 19.51], [-6.592, -13.876, 19.861], [-5.144, -19.107, 19.872], [-10.536, -17.882, 19.872], [-8.806, -23.235, 19.961], [-5.45, -14.97, 22.172], [-7.001, -9.683, 22.142], [-9.285, -18.972, 22.151], [-10.821, -13.688, 22.232], [-8.149, -14.34, 22.18], [-6.612, -19.64, 22.18], [-4.342, -10.34, 22.183], [-2.784, -15.626, 22.211], [-6.231, -12.318, 22.169], [-4.706, -17.62, 22.186], [-10.072, -16.33, 22.185], [-8.512, -21.622, 22.191], [-7.377, -16.978, 22.121], [-8.907, -11.688, 22.148], [-3.535, -12.96, 22.124], [-5.114, -7.684, 22.245], [-7.768, -12.771, 24.578], [-6.233, -18.086, 24.578], [-11.603, -16.758, 24.578], [-10.069, -22.073, 24.578], [-5.082, -13.436, 24.578], [-3.548, -18.751, 24.578], [-8.918, -17.422, 24.578], [-7.384, -22.737, 24.578], [-7.0, -15.429, 24.578], [-5.466, -20.744, 24.578], [-10.836, -19.415, 24.578], [-9.302, -24.73, 24.578], [-5.85, -10.778, 24.578], [-4.315, -16.093, 24.578], [-9.685, -14.764, 24.578], [-8.151, -20.079, 24.578], [-4.699, -11.885, 26.933], [-3.164, -17.2, 26.933], [-8.535, -15.872, 26.933], [-7.0, -21.187, 26.933], [-7.384, -11.221, 26.933], [-5.85, -16.536, 26.933], [-11.22, -15.207, 26.933], [-9.685, -20.522, 26.933], [-5.466, -9.228, 26.933], [-3.932, -14.543, 26.933], [-9.302, -13.214, 26.933], [-7.767, -18.529, 26.933], [-6.617, -13.878, 26.933], [-5.082, -19.194, 26.933], [-10.452, -17.865, 26.933], [-8.918, -23.18, 26.933]]}, "structure_relaxed_by_DFT": {"cell_angstrom": [[-7.672, -7.973, 0.0], [3.069, -10.63, 0.0], [0.0, 0.0, 32.433]], "elements": ["Al", "Al", "Al", "Al", "Al", "Al", "Al", "Al", "Al", "Al", "Al", "Al", "Al", "Ta", "Ta", "Ta", "Ta", "Ta", "Ta", "Ta", "Ta", "Ta", "Ta", "Ta", "Ta", "Ta", "C", "C", "C", "C", "C", "C", "C", "C", "C", "C", "C", "C", "C", "Ta", "Ta", "Ta", "Ta", "Ta", "Ta", "Ta", "Ta", "Ta", "Ta", "Ta", "Ta", "Ta", "Al", "Al", "Al", "Al", "Al", "Al", "Al", "Al", "Al", "Al", "Al", "Al", "Al", "Ta", "Ta", "Ta", "Ta", "Ta", "Ta", "Ta", "Ta", "Ta", "Ta", "Ta", "Ta", "Ta", "C", "C", "C", "C", "C", "C", "C", "C", "C", "C", "C", "C", "C", "Ta", "Ta", "Ta", "Ta", "Ta", "Ta", "Ta", "Ta", "Ta", "Ta", "Ta", "Ta", "Ta", "Al", "Al", "Al", "Al", "Al", "Al", "Al", "Al", "Al", "Al", "Al", "Al", "Sc", "Sc", "Sc", "Sc", "Al", "Al", "Al", "Al", "Al", "Al", "Al", "Al", "Al", "Al", "Al", "Al", "Sc", "Sc", "Sc", "Sc", "Al", "Al", "Al", "Al", "Al", "Al", "Al", "Al", "Al", "Al", "Al", "Al", "Sc", "Sc", "Sc", "Sc", "Al", "Al", "Al", "Al", "Al", "Al", "Al", "Al", "Al", "Al", "Al", "Al", "Sc", "Sc", "Sc", "Sc"], "positions_angstrom": [[-3.071, -14.172, 5.5], [-4.606, -11.515, 5.5], [-6.14, -8.857, 5.5], [-1.537, -11.515, 5.5], [-3.071, -8.857, 5.5], [-4.606, -6.2, 5.5], [-0.003, -8.857, 5.5], [-1.537, -6.2, 5.5], [-3.071, -3.542, 5.5], [1.532, -6.2, 5.5], [-0.003, -3.542, 5.5], [1.532, -11.515, 5.5], [-4.606, -16.83, 5.5], [-1.54, -15.056, 7.719], [-3.074, -12.399, 7.719], [-4.609, -9.741, 7.719], [-0.006, -12.399, 7.719], [-1.54, -9.741, 7.719], [-3.074, -7.084, 7.719], [1.529, -9.741, 7.719], [-0.006, -7.084, 7.719], [-1.54, -4.426, 7.719], [-4.609, -15.056, 7.719], [-6.143, -12.399, 7.719], [-0.006, -1.768, 7.719], [-6.143, -7.084, 7.719], [-3.072, -15.944, 8.976], [-4.606, -13.286, 8.976], [-6.14, -10.629, 8.976], [-1.537, -13.286, 8.976], [-3.072, -10.629, 8.976], [-4.606, -7.971, 8.976], [-0.003, -10.629, 8.976], [-1.537, -7.971, 8.976], [-3.072, -5.314, 8.976], [1.532, -7.971, 8.976], [-0.003, -5.314, 8.976], [-1.537, -2.656, 8.976], [3.066, -10.629, 8.976], [-3.069, -14.174, 10.237], [-4.603, -11.516, 10.237], [-6.137, -8.858, 10.237], [-1.534, -11.516, 10.237], [-3.069, -8.858, 10.237], [-4.603, -6.201, 10.237], [0.0, -8.858, 10.237], [-1.534, -6.201, 10.237], [-3.069, -3.543, 10.237], [1.534, -6.201, 10.237], [0.0, -3.543, 10.237], [1.534, -11.516, 10.237], [-4.603, -16.831, 10.237], [-1.529, -15.081, 12.463], [-3.062, -12.409, 12.448], [-4.599, -9.725, 12.459], [0.006, -12.407, 12.452], [-1.558, -9.734, 12.453], [-3.082, -7.078, 12.467], [1.534, -9.749, 12.453], [-0.021, -7.071, 12.452], [-1.541, -4.42, 12.458], [-4.613, -15.069, 12.452], [-6.14, -12.397, 12.45], [0.023, -1.755, 12.459], [-6.122, -7.085, 12.466], [-3.076, -14.186, 14.662], [-4.6, -11.506, 14.654], [-6.11, -8.84, 14.72], [-1.535, -11.516, 14.665], [-3.078, -8.831, 14.714], [-4.604, -6.21, 14.746], [-0.012, -8.845, 14.652], [-1.559, -6.184, 14.691], [-3.073, -3.545, 14.694], [1.517, -6.196, 14.662], [0.001, -3.528, 14.669], [1.545, -11.518, 14.678], [-4.588, -16.84, 14.679], [-3.094, -15.961, 15.982], [-4.603, -13.287, 15.904], [-6.109, -10.625, 15.941], [-1.543, -13.27, 15.911], [-3.04, -10.623, 15.916], [-4.59, -7.958, 16.055], [0.003, -10.638, 15.884], [-1.538, -7.949, 15.948], [-3.093, -5.293, 15.995], [1.51, -7.989, 15.902], [-0.019, -5.288, 15.926], [-1.543, -2.646, 15.934], [-7.658, -7.984, 15.951], [-1.629, -14.98, 17.183], [-3.078, -12.377, 17.152], [-4.526, -9.798, 17.203], [-0.009, -12.384, 17.241], [-1.452, -9.724, 17.163], [-3.015, -7.038, 17.291], [1.528, -9.786, 17.138], [0.001, -7.049, 17.176], [-1.555, -4.393, 17.197], [-4.678, -15.058, 17.14], [-6.134, -12.406, 17.156], [0.017, -1.828, 17.191], [-6.188, -7.118, 17.298], [-4.562, -11.969, 19.456], [-2.865, -17.35, 19.994], [-8.29, -16.214, 19.516], [-6.676, -21.396, 19.586], [-7.204, -11.379, 19.485], [-5.406, -16.608, 19.47], [-11.036, -15.511, 19.939], [-9.333, -20.778, 19.547], [-5.348, -9.286, 19.703], [-3.474, -14.689, 19.509], [-9.012, -13.706, 19.528], [-7.555, -18.69, 19.49], [-6.298, -14.073, 19.765], [-4.897, -19.25, 19.842], [-10.306, -18.116, 19.806], [-8.501, -23.482, 19.866], [-5.174, -15.199, 22.126], [-6.74, -9.901, 22.112], [-9.028, -19.19, 22.093], [-10.537, -13.9, 22.196], [-7.883, -14.553, 22.115], [-6.353, -19.852, 22.128], [-4.082, -10.564, 22.15], [-2.497, -15.841, 22.178], [-5.966, -12.53, 22.13], [-4.427, -17.83, 22.193], [-9.784, -16.546, 22.147], [-8.251, -21.841, 22.115], [-7.094, -17.195, 22.04], [-8.648, -11.901, 22.039], [-3.281, -13.186, 22.027], [-4.818, -7.908, 22.226], [-7.495, -12.983, 24.53], [-5.96, -18.298, 24.53], [-11.33, -16.97, 24.53], [-9.796, -22.285, 24.53], [-4.81, -13.648, 24.53], [-3.275, -18.963, 24.53], [-8.645, -17.634, 24.53], [-7.111, -22.949, 24.53], [-6.728, -15.641, 24.53], [-5.193, -20.956, 24.53], [-10.563, -19.627, 24.53], [-9.029, -24.942, 24.53], [-5.577, -10.99, 24.53], [-4.042, -16.305, 24.53], [-9.413, -14.976, 24.53], [-7.878, -20.292, 24.53], [-4.426, -12.097, 26.885], [-2.892, -17.412, 26.885], [-8.262, -16.084, 26.885], [-6.728, -21.399, 26.885], [-7.111, -11.433, 26.885], [-5.577, -16.748, 26.885], [-10.947, -15.419, 26.885], [-9.412, -20.734, 26.885], [-5.193, -9.44, 26.885], [-3.659, -14.755, 26.885], [-9.029, -13.426, 26.885], [-7.495, -18.741, 26.885], [-6.344, -14.091, 26.885], [-4.81, -19.406, 26.885], [-10.18, -18.077, 26.885], [-8.645, -23.392, 26.885]]}, "work_of_adhesion_is_capped": "The calculated work to part is larger than the metal's own work of cohesion, so the work of adhesion is the latter. The work to part is the interface's, and a margin of under about 0.1 J/m² doesn't settle which would break first.", "run_times": ["search of a film's placings with PET-MAD (168 atoms): 70 s on 16 vCPUs (AMD EPYC).", "r²SCAN+rVV10 relaxation of a slab, 5 runs (64 to 168 atoms): 66 to 1,990 s each on 16 vCPUs (AMD EPYC, Intel Xeon)."]}